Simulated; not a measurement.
{"formula": "Zr6Ni16Al7", "space_group": "Fm-3m", "property": "orbital make-up of the electronic states", "method": {"name": "r²SCAN, with Löwdin's projections of the states", "program": "our DFT code", "known_error": "In our tests on 61 crystals, our DFT code and VASP agreed within 0.05 eV on a centre and 1 point on a share nine times in ten, but another choice of orbitals often changes a share by 10 to 60% of itself, and typically moves a centre by 0.1 eV, or by 0.3 for an early metal's d and 0.7 for a metal's p."}, "notes": ["Our DFT code projects the states on free atoms' orbitals, made orthogonal by Löwdin's method, and our own script averages over energy, so counts and shares are approximate.", "A shell's centre is the mean energy of the middle 80% of its filled states, over all its element's atoms, and its marks are the means around their 10% and 90% points. Its count includes its share of the bonds, so a formally empty shell has one too.", "Energies are from the Fermi level, and states are counted down to −12 eV, or −17 for Zr 4d and Al 3p. A shell may have gaps between its marks, so its centre is a mean and needn't be a level. Weight in a distant band can pull a mark far out, and the centre too.", "Densities of states are of both spins, and are converged to about 5%, except beside narrow peaks and in dips. Those at the Fermi level are averaged over about 0.1 eV, so beside a steep edge they take in its tail.", "The rest of the states lies in shells that aren't named, such as most elements' outer s, or in no orbital, as between the atoms. Most metals' empty p shells aren't projected on, so their neighbours' counts and shares take in part of that weight."], "structure": {"cell": {"a": 11.611}, "sites": [["Zr", "24e", 0.2918, 0, 0], ["Ni", "32f", 0.1209, 0.1209, 0.1209], ["Ni", "32f", 0.3303, 0.3303, 0.3303], ["Al", "4a", 0, 0, 0], ["Al", "24d", 0, 0.25, 0.25]], "relaxed_in": "r²SCAN", "starting_structure": "a calculated one from the Alexandria database"}, "values": {"filled_shells": {"Zr 4d": {"electrons_per_atom": 3.1, "centre_eV": -2.24, "lower_mark_eV": -5.1, "upper_mark_eV": -0.3}, "Ni 3d": {"electrons_per_atom": 8.9, "centre_eV": -2.08, "lower_mark_eV": -3.5, "upper_mark_eV": -0.9}, "Al 3p": {"electrons_per_atom": 2.6, "centre_eV": -3.36, "lower_mark_eV": -6.0, "upper_mark_eV": -0.7}}, "states_at_the_fermi_level_per_eV_per_atom": 0.71, "mean_states_per_eV_per_atom_in_ranges_from_the_fermi_level": {"−1.5 to 0 eV": 1.18, "−0.3 to 0 eV": 0.88, "0 to 0.3 eV": 0.51, "0 to 1.5 eV": 0.52}, "shares_at_the_fermi_level_percent": {"Ni 3d": 47, "Zr 4d": 25, "Al 3p": 15, "the rest": 14}, "states_at_the_fermi_level_per_eV_per_atom_of_its_element": {"Zr 4d": 0.85, "Ni 3d": 0.6, "Al 3p": 0.43}}, "ground_state": {"method": "r²SCAN", "program": "our DFT code", "energy_above_hull_meV_per_atom": 0, "magnetic_order": "none"}, "notes_on_the_results": {"notes": ["Within 1.5 eV of the Fermi level the density of states, per eV and atom and averaged over about 0.1 eV, is highest (2.98) at the lower end of that range. Within 1.5 eV of the Fermi level it is lowest (0.41) at +0.95 eV."]}, "run_times": {"this_property": ["Our DFT code, r²SCAN single point with density of states (29 atoms, 6×6×6 k-mesh, 10×10×10 k-mesh for the density of states): 65 s on 16 vCPUs (Intel Xeon)."]}}